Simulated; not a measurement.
{"material": "bilayer CaB₂N₂H₁₀", "family": "bilayers of layered halides, oxides and other crystals", "design": {"layer": "CaB2N2H10"}, "joint": "bilayer CaB₂N₂H₁₀", "method": "Two layers in vacuum, at 0 K, with their atoms and lattice relaxed in r²SCAN+rVV10 (PAW, 500 eV, and 700 eV for the lattice). They are also pressed up to 1.2 Å closer and relaxed again, and the lower minimum is kept. Stiffnesses are those between the layers' centres of mass, with each plane of atoms free to move as a whole, and that for shear is the mean of two directions. The parted layers keep the joint's lattice. Where a crystal has two unlike gaps that alternate, only one is calculated. Band gaps are found on a k-mesh, where any spin–orbit shift is r²SCAN's, and any shift to HSE06 is interpolated from a mesh that may be coarser. Energies and forces have no spin–orbit coupling or dipole correction. No other stacking, magnetic order or charge-density wave is sought.", "check_against_measurements": {"summary": "The gap was compared with those of 43 bulk crystals (Crystallography Open Database), 36 of them with halogens outermost. On the 40 that gave a value it was 0.02 Å too wide on average, and 0.11 Å off in a change between two of them, against 1.0 Å for predicting none. Only three had gaps under 2 Å, which came out about 0.16 Å too narrow, and without them the error is 0.09 Å against 0.46. All but one had at most 8 atoms in a layer's cell, as only half of the list does. The comparison leaves out hydroxides, which are unchecked, and five layers with pnictogens outermost that had been compared earlier, one of which was 1.1 Å wider than its bulk crystal. The stiffnesses were compared with 13 crystals' each, nearly all from a bulk crystal's elastic constants or vibrations, which needn't be a bilayer's. A change in the shear stiffness was off by a factor of 2.3, against 2.7 for predicting none, and one in the normal stiffness by a factor of 2.6, which is no better than predicting none. Without that same pnictogen the factors are 1.5 and 1.9. The work of separation is unchecked.", "properties": {"gap between the layers": {"bar": "met", "least_change_taken_as_resolved": "0.35 Å"}}, "failed": {"normal stiffness": "an error in a change of 0.96 in the logarithm, against a bar of 0.25 and 0.88 for predicting no change"}}, "start": "The layers began as they lie in a library's structure of the crystal, in space group 5, which a learned potential had relaxed. Their gap began at 1.04 Å. Once relaxed, they were pressed 1.2 Å closer and relaxed again, which led to the same energy, within 0.002 J/m².", "spins": "The calculation has no spin polarisation.", "k_mesh": [14, 12], "values": {"normal_stiffness_GPa_per_nm": 74.0, "breathing_mode_per_cm": 69.0, "breathing_mode_share_of_rigid_motion": 0.99, "shear_stiffness_GPa_per_nm": 9.4, "shear_modes_per_cm": [23.9, 25.0], "gap_between_outermost_nuclei_angstrom": 0.908, "nearest_atoms": "H–H", "nearest_distance_angstrom": 2.23, "work_of_separation_J_per_m2": 0.274, "rigid_pull_angstrom_and_J_per_m2": [[-0.3595, 0.0867], [-0.1795, 0.0172], [0.0005, 0.0], [0.1805, 0.0112], [0.3605, 0.036], [0.5405, 0.0658], [0.7205, 0.0959], [0.9005, 0.1237], [1.0805, 0.1482]], "one_layer_as_it_lies_in_the_joint": {"method": "HSE06 plus r²SCAN's spin–orbit shift", "band_gap_eV": 5.3}, "bilayer": {"method": "HSE06 plus r²SCAN's spin–orbit shift", "band_gap_eV": 5.26}}, "structure_before_relaxing": {"lattice_angstrom": [[4.4725, 0.0, 0.0], [-2.2363, 4.53, 0.0], [0.0, 0.0, 25.92]], "symbols": ["Ca", "H", "B", "H", "N", "H", "H", "H", "B", "H", "H", "N", "H", "H", "H", "Ca", "H", "B", "H", "N", "H", "H", "H", "B", "H", "H", "N", "H", "H", "H"], "positions_angstrom": [[1.949, 0.0, 9.789], [2.211, 3.226, 9.885], [-0.141, 1.434, 8.456], [-0.28, 3.119, 7.139], [0.192, 2.878, 8.016], [1.184, 3.006, 7.81], [0.543, 0.546, 7.917], [3.165, 1.183, 8.166], [2.095, 3.096, 11.122], [-0.026, 1.304, 9.692], [1.956, 1.411, 12.438], [2.428, 1.652, 11.562], [3.42, 1.524, 11.768], [-1.693, 3.984, 11.661], [0.929, 3.347, 11.411], [1.949, 0.38, 16.131], [2.211, 3.606, 16.228], [-0.141, 1.814, 14.798], [-0.28, 3.499, 13.482], [0.192, 3.259, 14.358], [1.184, 3.386, 14.152], [0.543, 0.927, 14.259], [3.165, 1.563, 14.509], [2.095, 3.476, 17.464], [-0.026, 1.684, 16.035], [1.956, 1.791, 18.78], [2.428, 2.032, 17.904], [3.42, 1.904, 18.11], [-1.693, 4.364, 18.003], [0.929, 3.727, 17.754]], "layer": [0, 0, 0, 0, 0, 0, 0, 0, 0, 0, 0, 0, 0, 0, 0, 1, 1, 1, 1, 1, 1, 1, 1, 1, 1, 1, 1, 1, 1, 1]}, "structure": {"lattice_angstrom": [[4.2227, 0.0, 0.0], [-2.1114, 4.5029, 0.0], [0.0, 0.0, 25.92]], "symbols": ["Ca", "H", "B", "H", "N", "H", "H", "H", "B", "H", "H", "N", "H", "H", "H", "Ca", "H", "B", "H", "N", "H", "H", "H", "B", "H", "H", "N", "H", "H", "H"], "positions_angstrom": [[1.896, 0.013, 9.808], [2.116, 3.126, 9.939], [-0.178, 1.413, 8.424], [-0.172, 3.124, 7.167], [0.239, 2.847, 8.051], [1.242, 2.919, 7.906], [0.5, 0.52, 7.906], [2.882, 1.225, 8.088], [1.95, 3.011, 11.169], [-0.114, 1.249, 9.662], [1.838, 1.369, 12.506], [2.315, 1.593, 11.637], [3.303, 1.503, 11.856], [-1.646, 3.931, 11.712], [0.761, 3.202, 11.396], [1.896, 0.365, 16.112], [1.998, 3.631, 16.258], [-0.162, 1.87, 14.751], [-0.273, 3.511, 13.414], [0.203, 3.287, 14.282], [1.192, 3.378, 14.064], [0.465, 0.95, 14.208], [2.873, 1.678, 14.524], [1.933, 3.468, 17.496], [0.005, 1.754, 15.98], [1.939, 1.756, 18.753], [2.35, 2.034, 17.868], [3.353, 1.962, 18.013], [-1.612, 4.361, 18.013], [0.771, 3.656, 17.832]], "layer": [0, 0, 0, 0, 0, 0, 0, 0, 0, 0, 0, 0, 0, 0, 0, 1, 1, 1, 1, 1, 1, 1, 1, 1, 1, 1, 1, 1, 1, 1]}, "run_times": ["r²SCAN+rVV10 relaxation of the lattice in the DFT code, 2 runs (30 atoms): 656 to 800 s each on 16 vCPUs (AMD EPYC).", "r²SCAN+rVV10 relaxation, 3 runs (15 to 30 atoms): 38 to 391 s each on 16 vCPUs (AMD EPYC, Intel Xeon).", "r²SCAN+rVV10 single points, 27 runs (30 atoms): 39 to 254 s each on 16 vCPUs (AMD EPYC).", "r²SCAN+rVV10 band edges, 4 runs (15 to 30 atoms): 6 to 21 s each on 16 vCPUs (AMD EPYC).", "r²SCAN spin–orbit band edges, 2 runs (15 to 30 atoms): 33 to 95 s each on 60 vCPUs (Intel Xeon).", "HSE06 band edges, 2 runs (15 to 30 atoms): 90 to 316 s each on 16 vCPUs (AMD EPYC)."]}